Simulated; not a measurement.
{"subject": "Diffusion of one Sn adatom on fcc Co(111)", "series": ["Adatoms on fcc Co(111), in which the adatom changes", "Sn adatoms on metals' close-packed faces, in which the substrate's metal changes"], "substrate": "The cell has Co₆₄ and one adatom, in 10.06 × 10.06 Å at 60°, and is 21.9 Å high. It was cut from the fcc crystal (a = 3.557 Å in RPBE), with close-packed rows along x, and its lowest 32 atoms are held. In RPBE the slab's moments of over 0.3 μB are all parallel. The clean slab was relaxed in each semilocal method, also from one random shake, which found nothing lower by over 0.02 eV. No other reconstruction was tried, whatever the real face does.", "method": {"RPBE": "Plane-wave PAW in the DFT code, with a cutoff of 420 eV (the middle of a smooth one), 3 × 3 k-points centred on Γ, Gaussian smearing of 0.15 eV extrapolated to zero, and a dipole correction. Spin is collinear, with a free moment. Each site and saddle is converged to 0.03 eV/Å on DFT's own forces, and each saddle's DFT curvature along its path is negative or nearly zero, unless a doubt says otherwise. Forces had an SCF tolerance of 1e-6 eV an atom, which is looser than the default. Each energy had the default, and the program's search for lower electronic states. In a magnetic slab that search keeps the order of the slab's moments.", "r²SCAN+rVV10": "Converged in the same way at its own lattice constant (-1.5%), with a cutoff of 510 eV. Its points began at RPBE's, and it had no search of its own for other sites or paths.", "search": "The learned potential PET-OMat-S v1.0.0, corrected to this case's 10 RPBE points, proposed the structures. From 6 unlike places it found 2 sites and traced 2 paths between sites, and 4 exchanges with one surface atom, of which DFT followed the lowest if it came within about 0.6 eV of the hops. Every energy here is DFT's, but which sites a saddle joins, and the stability of each point in other directions, rest on that corrected potential. An exchange that DFT didn't follow can still end far below the adatom's lowest site.", "left_out": "The energies have no zero-point or thermal part, and no spin–orbit coupling. The cell is neutral, and the surface has no defects but those named."}, "known_errors": ["Against 87 measured barriers on flat faces, mostly of metals, r²SCAN+rVV10's median error is 26% (0.08 eV), more often too high than too low, which misses our mark of 20%. Between cases that share an adatom or a substrate and differ by over 0.1 eV, it has the right order in 169 of 186 pairs, with a mean error of 47% of the mean difference. The measurements have errors too, and those of different laboratories sometimes differ severalfold. On the 67 that all three have, the median errors are 25% in r²SCAN+rVV10, 26% in PBEsol and 19% in RPBE.", "Against 26 measured adsorption energies of metal atoms, nearly all on metals, r²SCAN+rVV10's median error is 26% (0.53 eV; always guessing the measured median gives 15%), and it binds too strongly in 21. That misses our mark of 10%.", "A harder search from other starts, begun on another potential, was made for 24 random cases of this sort. It changed none of 31 barriers by over 0.03 eV, and 2 more had a value in only one of the searches. Rearranged structures are only met by chance, and it met one over 0.1 eV below the usual search's lowest in 1 of those cases. In one its lowest site was 1.6 eV (20%) higher.", "In 15 random cases on flat metals, two more layers with a finer k-mesh and more vacuum changed barriers by a mean of 0.01 eV (2% of their mean size) and at most 0.03 eV, and adsorption energies by a mean of 0.04 eV (1% or less of their mean size) and at most 0.14 eV. In 1 case the larger cell gave no barrier. In one more the two cells' lowest sites were unlike structures, 2.8 eV apart.", "In 11 random cases on flat metals, a wider cell changed barriers by a mean of 0.01 eV (3% of their mean size) and at most 0.07 eV, and adsorption energies by a mean of 0.04 eV (1% of their mean size) and at most 0.11 eV. In one more the two cells' lowest sites were unlike structures, 1.1 eV apart."], "meanings": "An adsorption energy is from the clean slab and the free atom, and is negative where the atom binds. A barrier for hopping is the highest saddle on the lowest route that was found from the adatom's lowest site to a copy of it, less that site's energy. A structure counts as rearranged, and not as a site, if an atom of the slab has left its place, or if the adatom lies over 2 Å below where it would touch the slab from above (by covalent radii).", "energies_eV": {"barrier for hopping, in the easiest direction": {"RPBE": 0.046, "r²SCAN+rVV10": 0.092}, "adsorption energy": {"RPBE": -3.428, "r²SCAN+rVV10": -4.395}}, "rates_per_second": {"about": "At 25, 100, 250 and 400 °C, for crossing one copy of that saddle from the site that its barrier counts from, by transition-state theory with no tunnelling or recrossing. Every method takes RPBE's prefactors, which treat the adatom alone, on a held slab, as a quantum harmonic oscillator. The prefactors haven't been checked against measurements, and an error of 0.1 eV in a barrier changes a rate 49-fold at 25 °C and 5.6-fold at 400 °C.", "hopping, in the easiest direction": {"prefactor": "9.2e11, 9.2e11, 9.2e11, 9.2e11 (from vibrations of 1.2, 1.2 and 4.1 THz at the site, and 1.6 and 4.1 THz across the saddle)", "RPBE": "1.5e11, 2.2e11, 3.3e11, 4.1e11", "r²SCAN+rVV10": "2.5e10, 5.2e10, 1.2e11, 1.9e11"}}, "routes_in_RPBE": {"barrier for hopping, in the easiest direction": "Routes of this height span the whole plane. On the corrected potential one of them has 2 moves, of 1.4 and 1.5 Å, and advances by (1.2, 2.2) Å."}, "sites_and_saddles_in_RPBE": {"lowest site": {"place": "an fcc hollow (above no atom of the second layer)", "nearest_neighbours_A": "1 Co at 2.63, 2 Co at 2.64", "height_over_the_clean_slab's_outermost_atom_A": 2.2, "most_displaced_atom_of_the_slab": "Co, by 0.02 Å", "adatom's_Bader_charge_e": 0.34, "adatom's_Hirshfeld_moment_muB_along_the_top_layer's": -0.25, "change_in_the_work_function_eV": -0.29, "atoms_around_the_adatom_A": "Sn 0.00 0.00 0.00; Co 1.27 -0.73 -2.19; Co -1.28 -0.73 -2.19; Co -0.01 1.48 -2.19; Co -0.01 -2.89 -2.18; Co 2.50 1.45 -2.18; Co -2.51 1.45 -2.18"}, "saddle of the hop": {"energy_over_the_lowest_site_eV": 0.046, "place": "0.3 Å from a bridge", "nearest_neighbours_A": "2 Co at 2.58, 1 Co at 2.85", "height_over_the_clean_slab's_outermost_atom_A": 2.19, "most_displaced_atom_of_the_slab": "Co, by 0.05 Å", "adatom's_Bader_charge_e": 0.34, "adatom's_Hirshfeld_moment_muB_along_the_top_layer's": -0.26, "change_in_the_work_function_eV": -0.3, "adatom's_rough_share_of_the_motion_along_the_path": 0.98, "atoms_around_the_adatom_A": "Sn 0.00 0.00 0.00; Co -0.37 -1.29 -2.21; Co 0.93 0.97 -2.21; Co -1.61 0.93 -2.16; Co 2.13 -1.23 -2.16; Co -2.87 -1.24 -2.18; Co -0.35 3.10 -2.18; Co 0.90 -3.42 -2.19; Co 3.42 0.93 -2.19; Co -0.35 0.21 -4.17"}}, "clean_surface": {"work_function_eV": {"RPBE": 4.82, "r²SCAN+rVV10": 5.2}, "top_layer's_d_band_centre_from_the_Fermi_level_eV": {"RPBE": {"Co": -1.34}}, "largest_Hirshfeld_moment_of_an_atom_muB": {"RPBE": 1.76, "r²SCAN+rVV10": 1.86}}, "free_atom": {"moment_muB": {"RPBE": 2.0, "r²SCAN+rVV10": 2.0}}, "run_times": ["r²SCAN+rVV10 relaxation of a bulk metal in the DFT code (1 atoms): 13 s on 8 vCPUs (AMD EPYC).", "r²SCAN+rVV10 relaxation of a clean slab (64 atoms): 470 s on 16 vCPUs (AMD EPYC).", "RPBE relaxation of a bulk metal in the DFT code (1 atoms): 6 s on 8 vCPUs (AMD EPYC).", "RPBE relaxation of a clean slab, 2 runs (64 atoms): 52 to 285 s each on 16 vCPUs (Intel Xeon).", "search for sites and paths on the learned potential PET-OMat-S v1.0.0 (65 atoms): 81 s on 8 vCPUs (Intel Xeon).", "RPBE single points that steer the search in the DFT code, 3 runs (65 atoms): 11 to 14 s each on one H100.", "search for sites and paths on the learned potential PET-OMat-S v1.0.0, corrected to the DFT points so far, 3 runs (65 atoms): 66 to 176 s each on 8 vCPUs (AMD EPYC, Intel Xeon).", "RPBE points that settle a minimum, and its search for lower states, in the DFT code, 2 runs (65 atoms): 24 to 36 s each on one H100.", "RPBE points that settle a saddle, and its search for lower states, in the DFT code (65 atoms): 40 s on one H100.", "RPBE single point of a clean slab, with the search for lower states, in the DFT code (64 atoms): 154 s on 16 vCPUs (AMD EPYC).", "RPBE states of a free atom in the DFT code (1 atoms): 39 s on 8 vCPUs (AMD EPYC).", "RPBE single points for the adatom's vibrations in the DFT code, 2 runs (65 atoms): 23 to 26 s each on one H100.", "r²SCAN+rVV10 single point of a clean slab, with the search for lower states, in the DFT code (64 atoms): 532 s on 16 vCPUs (Intel Xeon).", "r²SCAN+rVV10 states of a free atom in the DFT code (1 atoms): 259 s on 8 vCPUs (AMD EPYC).", "r²SCAN+rVV10 points that settle a minimum, and its search for lower states, in the DFT code, 2 runs (65 atoms): 30 to 34 s each on one H100.", "r²SCAN+rVV10 points that settle a saddle, and its search for lower states, in the DFT code (65 atoms): 44 s on one H100."]}